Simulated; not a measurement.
{"formula": "Ba5Bi2O9(O2)", "space_group": "C2", "property": "spontaneous polarisation and its reversal", "method": {"name": "r²SCAN, by the Berry phase along a path from a relaxed non-polar structure, at 0 K", "program": "The DFT code, with our own scripts for that structure, the path, the branch and the barrier", "known_error": "In our tests on 22 ferroelectric phases, the polarisation at 0 K was typically 28% from the one measured at finite temperature and usually too high, by half or more in all five with barriers under 5 meV per atom. At worst it was 6.6 times the measured one in SrBi₂Ta₂O₉ and 3.5 times in Sn₂P₂S₆, or 1.9 and 2.3 times other published values, which we took up only after seeing those misses. No measurement tests the barrier or the field."}, "notes": ["The polarisation is the change from the reference, a non-polar structure halfway to the reversed crystal, on the one branch that the Berry phase follows over 5 points of a path from there to the crystal, which are interpolated and not relaxed. It is the charge that this route carries, and one that moves other atoms, or turns whole molecules, can give another size or the opposite sign.", "The reference was relaxed with its symmetry held, and is given with its own axes, origin and order of sites.", "The shifts of the crystal's sites run from the reference to the crystal, and are measured from the mean of the O atoms.", "References were sought only in the crystal's primitive cell. An antipolar order that needs a larger cell wasn't tried, and could lie far lower, even below the crystal.", "Where a cation has a lone pair, as Pb, Bi and Sn can, r²SCAN can greatly overstate the polar distortion, as it did in PbTiO₃ and Sn₂P₂S₆.", "The values leave out spin–orbit coupling.", "The remaining notes are on the crystal's structure and ground state.", "The gap in r²SCAN is typically 20 to 30% too narrow, by our tests."], "caution": "Some of these results are doubtful; see the notes after them.", "structure": {"cell": {"a": 6.207, "b": 10.704, "c": 18.753, "beta": 93.01}, "sites": [["Ba", "2a", 0, 0, 0], ["Ba", "2b", 0, 0.3179, 0.5], ["Ba", "4c", 0.002, 0.6572, 0.617], ["Ba", "4c", 0.0019, 0.6565, 0.1172], ["Ba", "4c", 0.0081, 0.3168, 0.727], ["Ba", "4c", 0.0135, 0.9897, 0.2267], ["Bi", "4c", 0.0183, 0.3265, 0.9196], ["Bi", "4c", 0.0157, 0.9897, 0.4196], ["O", "2a", 0, 0.478, 0], ["O", "2b", 0, 0.8367, 0.5], ["O", "4c", 0.039, 0.1608, 0.3733], ["O", "4c", 0.0454, 0.1582, 0.8701], ["O", "4c", 0.0886, 0.7074, 0.2512], ["O", "4c", 0.1194, 0.6368, 0.7516], ["O", "4c", 0.1925, 0.4107, 0.1524], ["O", "4c", 0.206, 0.9146, 0.652], ["O", "4c", 0.2189, 0.4135, 0.6236], ["O", "4c", 0.2127, 0.9045, 0.1204], ["O", "4c", 0.2255, 0.0591, 0.5104], ["O", "4c", 0.2237, 0.2547, 0.0118]], "relaxed_in": "r²SCAN", "starting_structure": "a guess, made by putting other elements into another crystal's structure, and relaxing or resizing it with learned potentials"}, "values": {"spontaneous_polarisation_μC_per_cm2": 4.1, "switching_barrier_upper_bound_meV_per_atom": 0.1, "polar_well_depth_upper_bound_meV_per_atom": 0.1, "ideal_switching_field_upper_bound_MV_per_cm": null, "its_components_along_the_axes_μC_per_cm2": {"b": -4.1}, "quanta_between_branches_μC_per_cm2": {"b": 27.6}, "shifts_along_the_polarisation_Å": {"Ba1": 0.03, "Ba2": 0.03, "Ba3": 0.05, "Ba4": 0.05, "Ba5": 0.09, "Ba6": 0.09, "Bi1": 0.04, "Bi2": 0.04, "O1": 0.05, "O2": 0.05, "O3": 0.02, "O4": 0.02, "O5": -0.11, "O6": -0.12, "O7": -0.01, "O8": -0.02, "O9": 0.03, "O10": 0.03, "O11": 0.05, "O12": 0.05}, "reference_band_gap_eV": 1.61, "reference_energy_above_the_crystal_meV_per_atom": 0.1, "reference_structure": {"space_group": "C2/c", "cell": {"a": 6.21, "b": 10.691, "c": 18.764, "beta": 93.03}, "sites": [["Ba", "4e", 0, 0.1591, 0.25], ["Ba", "8f", 0.0023, 0.4993, 0.867], ["Ba", "8f", 0.0113, 0.1638, 0.4768], ["Bi", "8f", 0.0171, 0.1683, 0.6696], ["O", "4e", 0, 0.6794, 0.25], ["O", "8f", 0.0422, 0.0015, 0.1216], ["O", "8f", 0.1037, 0.4643, 0.5014], ["O", "8f", 0.1988, 0.2485, 0.9022], ["O", "8f", 0.2157, 0.2544, 0.3718], ["O", "8f", 0.2244, 0.0975, 0.7612]]}}, "ground_state": {"method": "r²SCAN", "program": "dft", "energy_above_hull_meV_per_atom": 5, "magnetic_order": "none"}, "notes_on_the_results": {"notes": ["The energy hardly changes along the path, so the calculation can't tell whether the crystal is polar at all.", "No switching field is given, since the path doesn't rise clearly above the crystal.", "The path has a gap at every point that was calculated.", "The search went on to far references, which take a large shear, or a shift of over 1.2 Å for some atom or 0.56 Å as a root mean square, but any that DFT was given couldn't be relaxed, or changed too far as it relaxed."]}, "run_times": {"this_property": ["r²SCAN relaxation, 5 runs (36 atoms): from 9 s (16 k-points, 2 steps) to 2.0 min (15 k-points, 18 steps) on 16 vCPUs, summing to 4.5 min.", "r²SCAN single point, 3 runs (36 atoms): from 38 s (64 k-points) to 1.9 min (140 k-points) on 16 vCPUs (Intel Xeon), summing to 3.5 min.", "r²SCAN single point with band energies, 2 runs (36 atoms, 24 k-points): 19 s (bands at 5 k-points) and 38 s (bands at 46 k-points) on 16 vCPUs (Intel Xeon).", "r²SCAN single point with Berry-phase polarisation, 5 runs (36 atoms, 50 k-points): 14 to 37 s each on 16 vCPUs, summing to 2.0 min.", "The learned potential PET-OMat, screening of polarisation-switching paths (36 atoms, 2 paths): 54 s on 4 vCPUs (AMD EPYC).", "r²SCAN relaxation, unconverged (36 atoms, 16 k-points, 30 steps): 5.1 min on 16 vCPUs (Intel Xeon).", "Together these used 4.3 vCPU-hours."]}}